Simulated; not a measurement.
{"formula": "Sr2TaN3", "space_group": "C2/c", "property": "Bader charges", "method": {"name": "r²SCAN, with Bader's analysis of the density", "program": "our DFT code", "known_error": "In our tests on over 100 crystals, our DFT code's and VASP's mean charges of an element differed by 0.01 e in the median, and by about 0.3 e at most, in perchlorates, where our DFT code's match a calculation with all the electrons."}, "notes": ["A Bader charge is not an oxidation state: in a salt it's usually smaller, and in an alloy it also counts how the atoms share the space.", "Our own script averages the atoms' charges, and gives any maximum of the density on a bond between two like atoms of a non-metal or metalloid to those atoms.", "The values leave out spin–orbit coupling.", "The remaining notes are on the crystal's structure and ground state.", "The gap in r²SCAN is typically 20 to 30% too narrow, by our tests."], "structure": {"cell": {"a": 6.014, "b": 11.276, "c": 12.593, "beta": 92.23}, "sites": [["Sr", "8f", 0.2309, 0.116, 0.4234], ["Sr", "8f", 0.2445, 0.2013, 0.8594], ["Ta", "8f", 0.2347, 0.4982, 0.3364], ["N", "4e", 0, 0.5822, 0.25], ["N", "4e", 0, 0.9999, 0.25], ["N", "8f", 0.1714, 0.3373, 0.3745], ["N", "8f", 0.2117, 0.0934, 0.0411]], "relaxed_in": "r²SCAN", "starting_structure": "a measured one from the Crystallography Open Database"}, "values": {"mean_charges_e": {"Sr": 1.5, "Ta": 2.31, "N": -1.77}, "mean_basin_volumes_Å3": {"Sr": 18.4, "Ta": 12.3, "N": 19.2}}, "ground_state": {"method": "r²SCAN", "program": "our DFT code", "energy_above_hull_meV_per_atom": 0, "magnetic_order": "none"}, "notes_on_the_results": {"notes": ["The remaining notes are on the crystal's structure and ground state.", "An estimate puts this formula's other structure higher. It rests on a stored DFT result in our DFT code's r²SCAN+rVV10, shifted by a fit to the scale of our DFT code's r²SCAN. Only the shift depends on a structure that a learned potential relaxed."]}, "run_times": {"this_property": ["Our DFT code, r²SCAN single point with Bader charges (24 atoms, 108 k-points): 15 s on 16 vCPUs (AMD EPYC)."]}}